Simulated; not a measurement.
{"formula": "WFe3Pt12", "space_group": "P4/mmm", "property": "electric field gradients and quadrupole couplings", "method": {"name": "r²SCAN", "program": "dft", "known_error": "These runs use the DFT code's usual PAW data, as the ground state did."}, "notes": ["The gradients are for atoms at rest. Vzz is the tensor's principal value of largest size. A site's number counts its element's sites in the structure's order.", "Spin–orbit coupling is left out, which can move the gradients at and beside W and Pt. In our tests it moved some heavy elements' by next to nothing, and Bi's in Bi₂Se₃ by over half.", "The remaining notes are on the crystal's structure and ground state.", "r²SCAN puts the magnetic metals Cr, Fe and Co too low in energy beside many of their compounds, so one that has been made can seem unstable, most of all where that element is among its competing phases.", "r²SCAN can give a metal moments that are too large, or that the real one lacks, and can choose the wrong order."], "caution": "Some of these results are doubtful; see the notes after them.", "values": {"sites": {"W": {"Vzz_1e21_V_per_m2": 3.35, "asymmetry": 0.15}, "Fe1": {"Vzz_1e21_V_per_m2": 1.31, "asymmetry": 0.27}, "Fe2": {"Vzz_1e21_V_per_m2": 1.57, "asymmetry": 0.03}, "Pt1": {"Vzz_1e21_V_per_m2": -3.68, "asymmetry": 0.04, "Vzz_axis": "along c"}, "Pt2": {"Vzz_1e21_V_per_m2": -4.97, "asymmetry": 0.28, "Vzz_axis": "along c"}, "Pt3": {"Vzz_1e21_V_per_m2": -6.24, "asymmetry": 0.2, "Vzz_axis": "along c"}, "Pt4": {"Vzz_1e21_V_per_m2": -7.39, "asymmetry": 0.21, "Vzz_axis": "at right angles to c"}, "Pt5": {"Vzz_1e21_V_per_m2": -6.06, "asymmetry": 0.24, "Vzz_axis": "at right angles to c"}}}, "structure": {"cell": {"a": 3.9, "c": 15.61}, "sites": [["W", "1a", 0, 0, 0], ["Fe", "1b", 0, 0, 0.5], ["Fe", "2g", 0, 0, 0.2576], ["Pt", "1c", 0.5, 0.5, 0], ["Pt", "1d", 0.5, 0.5, 0.5], ["Pt", "2h", 0.5, 0.5, 0.2503], ["Pt", "4i", 0, 0.5, 0.1239], ["Pt", "4i", 0, 0.5, 0.3758]], "relaxed_in": "r²SCAN", "starting_structure": "a calculated one from the Alexandria database"}, "ground_state": {"method": "r²SCAN", "program": "dft", "energy_above_hull_meV_per_atom": 17, "magnetic_order": "antiferromagnetic"}, "notes_on_the_results": {"notes": ["By Löwdin's projections in the DFT code, Pt3's d orbitals hold 9.03 electrons, and dxy + dx²−y² − (dxz + dyz)/2 − dz² is +0.06, with z along the axis of Vzz; Pt4's d orbitals hold 8.95 electrons, and dxy + dx²−y² − (dxz + dyz)/2 − dz² is −0.02, with z along the axis of Vzz; Pt5's d orbitals hold 9.01 electrons, and dxy + dx²−y² − (dxz + dyz)/2 − dz² is +0.06, with z along the axis of Vzz. These counts move charge from anions to cations, so they compare only between sites with like neighbours, and to about 0.03 electron. A positive imbalance makes Vzz more positive, but uneven p orbitals, which aren't counted, often outweigh it.", "The gradient at Pt1, Pt2, Pt3, Pt4 and Pt5 is what is left of large parts that cancel.", "At W, Fe1 and Fe2, a coarser mesh of k-points may change the gradient by up to a quarter, or by 0.04 × 10²¹ V/m² where it is small.", "We haven't compared a gradient at W, Pt1, Pt2, Pt3, Pt4 and Pt5 with measurement, so the known error doesn't cover it.", "The gradients are those of the magnetic state, whose order, uneven filling of the orbitals or slight distortion can give a site a gradient or an asymmetry that the structure's symmetry forbids. Where it makes a site's atoms differ, the largest is given. Vzz runs from −7.39 to −6.56 at Pt4 and from −6.06 to −3.28 at Pt5."]}, "run_times": {"this_property": ["r²SCAN single point with electric field gradients (32 atoms, 252 k-points, spin-polarised): 7.0 min on 16 vCPUs (Intel Xeon).", "r²SCAN single point with electric field gradients on a coarser k-mesh as a check (32 atoms, 112 k-points, spin-polarised): 3.5 min on 16 vCPUs (Intel Xeon).", "r²SCAN single point (32 atoms, 324 k-points, spin-polarised): 4.1 min on 16 vCPUs (Intel Xeon).", "Together these used 3.9 vCPU-hours."]}}